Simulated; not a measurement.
{"formula": "SrSO4", "space_group": "Pnma", "property": "the elastic constants, and the bulk, shear and Young's moduli, in a hybrid", "method": {"name": "small strains in a hybrid, starting from the crystal as relaxed in HSEsol", "program": "dft", "run_in": "HSEsol", "as_run": ["The DFT code strained the relaxed crystal in HSEsol. Its stresses are corrected for a coarse k-mesh by runs of r²SCAN."], "in_general": "The crystal is strained slightly along each independent direction, in the hybrid that relaxed it and its own magnetic order. Each cell's atoms are relaxed on a coarse k-mesh, and r²SCAN's change of stress on a fine one corrects for that, except in a magnetic or correlated insulator, or where a strain nearly closes r²SCAN's gap. The moduli are Hill's means at 0 K. The DFT code relaxes the crystal and each strained cell's atoms, and gives the stresses. Our own scripts combine them and fit the constants."}, "notes": ["The DFT code strained the relaxed crystal in HSEsol. Its stresses are corrected for a coarse k-mesh by runs of r²SCAN."], "caution": "Some of these results are doubtful; see the notes after them.", "values": {"bulk_modulus_in_GPa": null, "shear_modulus_in_GPa": null, "Young's_modulus_in_GPa": null}, "structure": {"cell": {"a": 8.278, "b": 5.322, "c": 6.82}, "sites": [["Sr", "4c", 0.1839, 0.25, 0.1571], ["S", "4c", 0.0624, 0.25, 0.6835], ["O", "4c", 0.1946, 0.25, 0.5407], ["O", "4c", 0.4046, 0.25, 0.91], ["O", "8d", 0.0777, 0.0252, 0.8098]], "relaxed_in": "HSEsol", "starting_structure": "a measured one from the Crystallography Open Database"}, "notes_on_the_results": {"notes": ["Stiffness: a strain of about 1% moves atoms by up to 0.23 Å, too far for the stresses to be taken as linear in it, so there are no reliable elastic constants. The crystal is very soft along that motion, or unstable.", "A linear fit to the stresses all the same gives, in GPa, C₁₁ = 114, C₁₂ = 51.2, C₁₃ = 52.5, C₂₂ = 96.9, C₂₃ = 37.8, C₃₃ = 127, C₄₄ = −3.2, C₅₅ = 43.1, C₆₆ = 23.7 (atoms relaxed under strains of about 1%, x along a and y in the plane of a and b). By those the crystal would be mechanically unstable. These numbers may be far off, and don't count as results."]}, "run_times": {"this_calculation": ["r²SCAN relaxation in a fixed cell for the elastic constants, 7 runs (24 atoms, 72 k-points): from 23 s (6 steps) to 74 s (13 steps) on 16 vCPUs, summing to 5.2 min.", "HSEsol relaxation in a fixed cell for the elastic constants, 6 runs (24 atoms, 12 k-points): from 80 s (6 steps) to 10 min (5 steps) on 16 vCPUs, summing to 25 min.", "r²SCAN single point for the elastic constants, 12 runs (24 atoms): from 4 s (12 k-points) to 12 s (72 k-points) on 4 vCPUs (AMD EPYC), summing to 89 s.", "Together these used 8.2 vCPU-hours."]}}